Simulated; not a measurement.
{"step": "H in the O vacancy → the vacancy + H on a nearby anion, in a cell of charge +1", "site": "a vacancy of O", "place": "0.1 Å into the orthorhombic Hf₀.₅Zr₀.₅O₂ from interface 2, orthorhombic Hf₀.₅Zr₀.₅O₂(100) over amorphous Al₂O₃", "stack": "orthorhombic Hf₀.₅Zr₀.₅O₂(100) on amorphous Al₂O₃", "model": "The clean cell has 285 atoms and is 11.3 × 11.3 Å in the plane. It repeats 13 Å of orthorhombic Hf₀.₅Zr₀.₅O₂ and 11 Å of amorphous Al₂O₃, with no vacuum. The periodic stack has 13 Å of orthorhombic Hf₀.₅Zr₀.₅O₂(100), at its own lattice, and 11 Å of amorphous Al₂O₃, with two abrupt interfaces and no hydrogen. The crystal's longest axis is normal to the interfaces, so it is polarised along them, and not across them. The glass was melted and quenched between the crystal's faces, with springs to keep the crystal whole, on the learned potential NEP89, and then annealed on the learned potential PET-MAD, while a restraint kept the layers from polarising along the normal. This one was chosen from 8 that r²SCAN relaxed, by their energies, gaps, built-in fields and odd coordinations. It was made with Hf, of which Zr then replaced half, in an ordered pattern. r²SCAN aged it by keeping whichever of 322 local disturbances lowered it, and relaxed its atoms and its period. The disorder of so small a cell leaves a built-in field of about 0.3 V/nm in the orthorhombic Hf₀.₅Zr₀.₅O₂, in r²SCAN. It is one model of many possible local structures.", "method": "Plane-wave PAW DFT in our DFT code, with waves that fade out about a cutoff of 510 eV and end at 561, the one k-point (¼, ¼, ¼) and 0.01 eV of Gaussian smearing. A model of springs sketched routes for this step, with its possible partners and the sides from which they meet. A learned potential followed those, and proposed 4 routes. The meta-GGA r²SCAN took a single point at each one's top, and relaxed the ends of each, with all atoms free in a fixed lattice. It ran a climbing-image nudged elastic band of five inner images on 2 of them, and the one with about the lowest top is given, with a preference for the named bonds and for low ends. The screened hybrid HSE06 then relaxed that route's ends and band again. The values in the double range-separated hybrid HISS are single points on HSE06's structures. A charge's periodic images are removed by this study's own solution of Komsa and Pasquarello's model for layered dielectrics. A band edge is the bulk's in the same functional, lined up by the potential in its layer. Every functional's start, top and end were solved with a search for lower electronic states. This is one step at one site of one model, and another mechanism can be lower. The energies have no vibrations, tunnelling or temperature.", "known_errors": "Against 10 measured activation energies of H₂'s reaction with dangling bonds and of the H's loss, with zero-point terms, HSE06 was 0.35 eV off on average (16% of their size). That missed our marks, but beat predicting no change between like cases. The others' mean misses were: HISS 0.36 eV (17%), r²SCAN 0.39 eV (18%). At the Si and Ge of a channel, its barriers counted from H₂ in the gas were on average 0.33 eV too low (21%), and its energies to free an H atom 0.48 eV too high (18%). Some of the measured barriers count from H₂ dissolved in the oxide, which could move that first error by 0.1 eV (6%) either way. Those are all in Si, SiGe, SiC or SiO₂, and no other material's, passivant's or step's energy was checked. In 162 cases drawn at random, a wider search from another seed found a top over 0.1 eV lower in r²SCAN for 11, by up to 1.05 eV (65% of its barrier). In 124 cases, VASP's r²SCAN barrier on the same structures differed by 0.01 eV on average (0.9%).", "notes": ["In r²SCAN another route's start, with the reactants placed otherwise, lies 0.06 eV under this one's, so the barrier from there is that much higher.", "In r²SCAN another route's end, with the products placed otherwise, lies 0.24 eV under this one's, so the barrier from there is that much higher."], "conventions": "The reaction energy is the end's less the start's. Each is this route's own local minimum, with the reactants or the products side by side, and their lowest form can lie well under it. Atoms keep their numbers in the clean stack, but for added ones and the site's own H, which follow those, and z runs across the layers. Each near atom is given in one periodic image, so a bond may cross the cell's edge. An IAO charge is an atom's charge in our DFT code's intrinsic atomic orbitals. This thin cell's gap is wider than the bulk's, so it can hold a carrier on atoms that it would leave in a thick layer.", "bonds_in_HSE06": {"broken": ["Zr2–H286", "Al182–H286", "Al186–O273"], "formed": ["Al153–O255", "O273–H286"]}, "barrier_eV": {"HSE06": 3.03, "HISS": 3.29, "r²SCAN": 3.08}, "reverse_barrier_eV": {"HSE06": 0.54, "HISS": 0.66, "r²SCAN": 0.39}, "reaction_energy_eV": {"HSE06": 2.49, "HISS": 2.63, "r²SCAN": 2.69}, "agreement_of_the_functionals": {"spread_of_the_barrier": "0.26 eV, or 9% of HSE06's barrier", "all_give_the_reaction_energy_one_sign": true}, "paths": {"HSE06": {"distance_along_it_angstrom": [0.0, 0.68, 1.31, 1.97, 2.56, 3.1, 3.69], "uncorrected_energy_eV": [0.0, 0.32, 1.44, 3.03, 2.78, 2.54, 2.47], "lengths_angstrom": {"Zr2–H286": [2.42, 2.9, 3.46, 3.94, 4.35, 4.6, 4.73], "Hf9–H286": [2.25, 2.04, 1.92, 2.01, 2.29, 2.45, 2.48], "Al153–O255": [2.66, 2.62, 2.61, 2.61, 2.57, 2.46, 2.16], "Al182–H286": [1.68, 1.64, 1.61, 1.83, 2.01, 2.18, 2.29], "Al186–O273": [1.97, 1.91, 1.9, 2.02, 2.15, 2.43, 2.73], "O273–H286": [2.59, 2.33, 1.85, 1.13, 0.97, 0.98, 0.97]}}, "r²SCAN": {"distance_along_it_angstrom": [0.0, 0.7, 1.35, 2.02, 2.54, 3.08, 3.6], "uncorrected_energy_eV": [0.0, 0.36, 1.61, 3.08, 2.93, 2.73, 2.67], "lengths_angstrom": {"Zr2–H286": [2.4, 2.9, 3.48, 3.98, 4.34, 4.6, 4.72], "Hf9–H286": [2.24, 2.02, 1.91, 2.03, 2.27, 2.44, 2.47], "Al153–O255": [2.66, 2.61, 2.59, 2.58, 2.55, 2.43, 2.17], "Al182–H286": [1.67, 1.63, 1.62, 1.85, 2.02, 2.18, 2.29], "Al186–O273": [1.97, 1.91, 1.9, 2.02, 2.14, 2.43, 2.7], "O273–H286": [2.58, 2.32, 1.81, 1.1, 0.98, 0.98, 0.98]}}}, "hydrogen's_vibrations_in_r²SCAN": {"moving_atoms_with_all_others_held": ["H286"], "harmonic_modes_per_cm": {"start": [813, 999, 1670], "top": [154, 1057, 1908], "end": [671, 1116, 3330]}, "note": "The top's unstable mode needs atoms that are held here, so it isn't among these, and the top's zero-point term keeps a mode too many.", "zero_point_energy_to_add_eV": {"barrier": {"H": -0.022, "D": -0.016}, "reverse_barrier": {"H": -0.124, "D": -0.088}, "reaction_energy": {"H": 0.101, "D": 0.072}}}, "rates": {"about": "Estimates as (kT/h) exp(−barrier/kT), with any zero-point term above, and with no entropy or tunnelling. They are for atoms that already lie as at that end, so the supply of a reactant isn't in them. A barrier under 0.15 eV has none, nor has a path with no top between its ends, or an end that is held or that lies over a dip. The isotope ratio is from the harmonic partition functions of the modes above. An error of 0.1 eV is a factor of 18 at 125 °C, and of 6 at 400 °C.", "forward at 125 °C": {"log10_per_second": {"HSE06": -25.2, "HISS": -28.4, "r²SCAN": -25.8}, "spread_in_decades": 3.2, "rate_over_that_with_D_for_every_moving_H": 1.0}, "forward at 400 °C": {"log10_per_second": {"HSE06": -9.4, "HISS": -11.3, "r²SCAN": -9.7}, "spread_in_decades": 1.9, "rate_over_that_with_D_for_every_moving_H": 1.0}, "reverse at 125 °C": {"log10_per_second": {"HSE06": 7.7, "HISS": 6.1, "r²SCAN": 9.6}, "spread_in_decades": 3.5, "rate_over_that_with_D_for_every_moving_H": 2.4}, "reverse at 400 °C": {"log10_per_second": {"HSE06": 10.0, "HISS": 9.1, "r²SCAN": 11.2}, "spread_in_decades": 2.1, "rate_over_that_with_D_for_every_moving_H": 1.6}}, "electrons_in_HSE06": {"gap of orthorhombic Hf₀.₅Zr₀.₅O₂, eV": 5.57, "start": {"iao_charges": {"H286": -0.29, "Al182": 1.2, "Hf9": 1.53, "Zr2": 1.69, "O273": -0.8}}, "top": {"iao_charges": {"H286": 0.17, "Al182": 0.84, "Hf9": 1.39, "Zr2": 1.66, "O273": -0.75}, "localised orbitals over the valence edge of orthorhombic Hf₀.₅Zr₀.₅O₂": [{"eV": 2.32, "spin": "both", "filling": 1.0, "largest_shares": {"H286": 0.25, "Al182": 0.2, "O273": 0.12, "Hf9": 0.08}}]}, "end": {"iao_charges": {"H286": 0.36, "Al182": 0.73, "Hf9": 1.4, "Zr2": 1.6, "O273": -0.73}, "localised orbitals over the valence edge of orthorhombic Hf₀.₅Zr₀.₅O₂": [{"eV": 2.45, "spin": "both", "filling": 1.0, "largest_shares": {"Al182": 0.35, "Zr2": 0.14, "Hf9": 0.13}}, {"eV": 5.38, "spin": "both", "filling": 0.0, "largest_shares": {"Zr2": 0.33, "Zr11": 0.07, "Zr13": 0.06}}]}}, "ends_in_HSE06": {"start": [{"atom": "H286", "bonds_angstrom": {"Al182": 1.676, "Hf9": 2.247, "Zr2": 2.418}, "bond_angles_degrees": [104.9, 119.5, 134.7]}, {"atom": "Al182", "bonds_angstrom": {"H286": 1.676, "O225": 1.733, "O209": 1.772, "O239": 1.772}, "bond_angles_degrees": [98.0, 99.5, 104.1, 113.3, 117.4, 120.9]}, {"atom": "Hf9", "bonds_angstrom": {"O144": 2.062, "O121": 2.068, "O273": 2.07, "O117": 2.092, "O93": 2.113, "O103": 2.243, "H286": 2.247}}, {"atom": "Zr2", "bonds_angstrom": {"O124": 1.935, "O280": 2.042, "O117": 2.072, "O148": 2.199, "O109": 2.318, "H286": 2.418, "O132": 2.695}}, {"atom": "O273", "bonds_angstrom": {"Al186": 1.975, "Hf9": 2.07, "Zr4": 2.12}, "bond_angles_degrees": [111.8, 115.0, 131.5]}], "end": [{"atom": "H286", "bonds_angstrom": {"O273": 0.973}}, {"atom": "Al182", "bonds_angstrom": {"O239": 1.796, "O225": 1.801, "O209": 1.878}, "bond_angles_degrees": [96.3, 105.5, 110.4]}, {"atom": "Hf9", "bonds_angstrom": {"O117": 2.049, "O144": 2.071, "O273": 2.104, "O93": 2.133, "O103": 2.145, "O121": 2.155}}, {"atom": "Zr2", "bonds_angstrom": {"O124": 2.014, "O280": 2.021, "O117": 2.132, "O148": 2.179, "O109": 2.322, "O132": 2.763}}, {"atom": "O273", "bonds_angstrom": {"H286": 0.973, "Hf9": 2.104, "Zr4": 2.177}, "bond_angles_degrees": [100.9, 119.3, 126.4]}]}, "near_atoms_in_HSE06_angstrom": {"start": {"H286": [1.67, -0.12, -0.17], "O273": [-0.85, 0.05, 0.37], "Al182": [0.92, 0.54, -1.51], "Hf9": [0.44, -1.25, 1.33], "O225": [0.05, 2.0, -1.16], "O209": [0.08, -0.89, -2.12], "Zr4": [-0.73, 2.07, 1.0], "Al186": [-2.46, -0.28, -0.72], "O213": [-1.88, -2.02, -0.68], "O144": [0.95, -2.74, 0.0], "O126": [1.15, 2.17, 1.64], "O93": [-0.04, -0.05, 3.01], "Al173": [0.91, -2.42, -1.74], "O281": [-2.79, 1.48, -0.31], "O117": [2.33, -0.67, 2.02], "O121": [-1.17, -2.37, 1.97], "O239": [2.35, 0.68, -2.55], "O118": [-2.19, 1.52, 2.37], "O259": [2.61, -2.03, -1.9], "Zr2": [3.85, 0.11, 0.85], "O280": [3.55, 1.93, -0.03], "O103": [1.15, -2.93, 2.64], "Al176": [3.64, -0.67, -2.43], "O255": [-5.24, 0.51, -4.42], "Al153": [-3.82, 1.61, -6.38]}, "top, those over 0.1 Å from the start": {"H286": [0.0, 0.0, 0.0], "O273": [-1.01, 0.01, 0.51], "Al182": [1.03, 0.52, -1.42], "Hf9": [0.54, -1.33, 1.41]}, "end, those over 0.1 Å from the start": {"H286": [-0.77, -0.37, -0.34], "O273": [-0.71, 0.0, 0.55], "Al182": [1.18, 0.49, -1.19], "Hf9": [0.68, -1.31, 1.43], "O225": [0.12, 1.95, -1.04], "O209": [0.11, -0.82, -2.01], "Zr4": [-0.65, 2.12, 1.07], "Al186": [-2.95, -0.28, -0.98], "O213": [-1.99, -1.78, -0.76], "O281": [-2.82, 1.37, -0.39], "O117": [2.47, -0.74, 2.26], "O259": [2.58, -2.09, -2.0], "O255": [-5.17, 0.62, -4.71], "Al153": [-3.93, 1.52, -6.24]}}, "other_routes_in_r²SCAN": ["Its top lies 0.07 eV over the given one's."], "run_times": ["r²SCAN relaxation in our DFT code (285 atoms): 179 s on 16 vCPUs (AMD EPYC).", "r²SCAN single point with a search for lower states in our DFT code, 4 runs (285 atoms): 318 to 1,678 s each on 16 vCPUs (AMD EPYC, Intel Xeon).", "sketches of the reaction's routes from a model of springs: 4 s on 2 vCPUs (AMD EPYC).", "searches for saddles and their ends with a learned potential, and not DFT (285 atoms): 46 s on one shared H100.", "r²SCAN single point in our DFT code, 4 runs (285 atoms): 71 to 138 s each on 16 vCPUs (AMD EPYC, Intel Xeon).", "r²SCAN relaxation of a reaction's end in our DFT code, 8 runs (285 atoms): 115 to 366 s each on 16 vCPUs (AMD EPYC, AMD EPYC 9755, Intel Xeon).", "r²SCAN elastic band in our DFT code, 2 runs (285 atoms): 1,301 to 1,452 s each on 16 vCPUs (Intel Xeon 6975P-C).", "HSE06 relaxation in our DFT code (285 atoms): 685 s on 16 vCPUs (AMD EPYC).", "HSE06 single point with a search for lower states in our DFT code (285 atoms): 51 s on one H200.", "HSE06 relaxation of a reaction's end in our DFT code, 2 runs (285 atoms): 658 to 1,147 s each on 16 vCPUs (Intel Xeon).", "HSE06 elastic band in our DFT code (285 atoms): 4,695 s on 32 vCPUs (Intel Xeon).", "HSE06 single point with a search for lower states in our DFT code, 3 runs (285 atoms): 52 to 56 s each on one H100.", "HISS single point with a search for lower states in our DFT code, 3 runs (285 atoms): 70 to 78 s each on one H100.", "HISS single point with a search for lower states in our DFT code (285 atoms): 72 s on one H200.", "r²SCAN displacements of hydrogen in our DFT code, 3 runs (285 atoms): 245 to 691 s each on 16 vCPUs (AMD EPYC, Intel Xeon)."]}